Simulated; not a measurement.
{"formula": "LiCuSe", "space_group": "Pnma", "property": "Bader charges", "method": {"name": "r²SCAN, with Bader's analysis of the density", "program": "our DFT code", "known_error": "In our tests on over 100 crystals, our DFT code's and VASP's mean charges of an element differed by 0.01 e in the median, and by about 0.3 e at most, in perchlorates, where our DFT code's match a calculation with all the electrons."}, "notes": ["A Bader charge is not an oxidation state: in a salt it's usually smaller, and in an alloy it also counts how the atoms share the space.", "Our own script averages the atoms' charges, and gives any maximum of the density on a bond between two like atoms of a non-metal or metalloid to those atoms.", "The remaining notes are on the crystal's structure and ground state.", "r²SCAN puts Cu's and Ag's filled d levels too high, so such a compound's gap is typically 0.6 to 1.1 eV too narrow, and can close."], "structure": {"cell": {"a": 6.639, "b": 3.892, "c": 7.254}, "sites": [["Li", "4c", 0.038, 0.25, 0.176], ["Cu", "4c", 0.1173, 0.25, 0.5545], ["Se", "4c", 0.2483, 0.25, 0.8767]], "relaxed_in": "r²SCAN", "starting_structure": "a calculated one from the Alexandria database"}, "values": {"mean_charges_e": {"Li": 0.89, "Cu": 0.26, "Se": -1.16}, "mean_basin_volumes_Å3": {"Li": 3.7, "Cu": 14.1, "Se": 29.1}}, "ground_state": {"method": "r²SCAN", "program": "our DFT code", "energy_above_hull_meV_per_atom": 29, "magnetic_order": "none"}, "run_times": {"this_property": ["Our DFT code, r²SCAN single point with Bader charges (12 atoms, 224 k-points): 30 s on 4 vCPUs (Intel Xeon)."]}}